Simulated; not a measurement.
{"material": "amorphous Al₀.₉B₀.₁O₁.₅ on 4H-SiC", "family": "amorphous insulators on GaN and silicon carbide", "design": {"channel": "4H-SiC", "host": "Al", "guest": "B", "share": 0.1, "nitrogen": 0}, "what": "one periodic stack of amorphous Al₀.₉B₀.₁O₁.₅ and 4H-SiC(0001), with two interfaces", "formula": "Al43B5C120H24O84Si120", "method": "Quenched from the melt with the learned potential PET-MAD, and partly relaxed in r²SCAN with the channel's inner planes held. The barriers use this stack's line-up, HSE06 edges for the channel, and dielectric-dependent PBE0 edges for the vibrating glass. The channel is two mirrored halves, whose backs are capped with hydrogen and face each other across a gap.", "check_against_measurements": {"summary": "Barriers for holes were compared with 18 photoemission values from three groups, mostly of simple oxides on GaN. A change of insulator within one group's values was 0.63 eV off, against 1.03 eV for predicting no change, but among the metal oxides alone it was hardly better than predicting no change. Barriers for electrons failed the same check (1.6 eV off, no better than no change), and oxynitrides, the interface's own dipole and the other properties are unchecked.", "properties": {"barrier for holes": {"bar": "missed, with an error in a change of 0.63 eV, where 0.5 was allowed and predicting no change gives 1.03", "least_change_taken_as_resolved": "0.65 eV"}}, "failed": {"barrier for electrons": "an error in a change of 1.63 eV, against a bar of 0.50 and 1.60 for predicting no change"}}, "known_limit": "Against 12 measured cases on GaN and SiC, ten of this method's conduction edges were within about 0.8 eV, as often high as low. MgO's was about 3 eV too low, and that of an oxide of Al and Ti 1.5 eV too high. So a change in the barrier for electrons between insulators was no better than predicting none.", "caveats": ["By our own rule, a cell is partly crystallised if its cations' strongest Bragg peak is over half a perfect crystal's. Glassy ones have 0.15 to 0.4 of it, and some lie between.", "The hybrid's gaps of these glasses can miss those of real films by about 2 eV either way. Silica's is 9.9 eV against a measured 8.9 (Afanas'ev and Stesmans, 2000), and MgO's barriers on GaN are 2.3 eV for holes and 0.1 for electrons, against a measured 1.2 and 2.8 (Supardan and colleagues, 2019)."], "against_photoemission": "This very pair wasn't compared. In the check's Al₂O₃ on 4H-SiC, the insulator's conduction edge over the channel's valence edge is 0.82 eV below one group's measured value, and the barrier for holes is 0.71 eV above one group's measured value. This design may miss by another amount.", "quench_ps": 13.8, "partly_crystallised": false, "strongest_bragg_peak_of_the_cations": 0.145, "barriers_ev": {"electrons": 0.371, "holes": 3.867}, "r2scan_gap_at_one_k_point_ev": 2.712, "largest_force_left_ev_angstrom": 0.121, "structure_from_learned_potential": {"lattice_angstrom": [[9.228, 5.328, 0.0], [-9.228, 5.328, 0.0], [0.0, 0.0, 44.471]], "sites_fractional": [["Si", 0.9992, 0.4995, 0.6176], ["Si", 0.1635, 0.8344, 0.6149], ["Si", 0.9997, 0.0, 0.6157], ["Si", 0.1635, 0.3323, 0.6166], ["Si", 0.3287, 0.6712, 0.6169], ["Si", 0.3316, 0.1675, 0.6147], ["Si", 0.499, 0.5002, 0.6162], ["Si", 0.6585, 0.8289, 0.6188], ["Si", 0.4941, 0.0005, 0.6161], ["Si", 0.6597, 0.3277, 0.6181], ["Si", 0.8305, 0.6667, 0.6165], ["Si", 0.8298, 0.17, 0.6171], ["C", 0.163, 0.6673, 0.6022], ["C", 0.3292, 0.0001, 0.6011], ["C", 0.1643, 0.1665, 0.6015], ["C", 0.3307, 0.5028, 0.6034], ["C", 0.4967, 0.8341, 0.6026], ["C", 0.4981, 0.3332, 0.6019], ["C", 0.6649, 0.6677, 0.6024], ["C", 0.8296, 0.9987, 0.6047], ["C", 0.6623, 0.165, 0.6021], ["C", 0.8295, 0.497, 0.6041], ["C", 0.9975, 0.8336, 0.6015], ["C", 0.9984, 0.334, 0.6023], ["Si", 0.166, 0.6664, 0.5597], ["Si", 0.3327, 0.0, 0.5591], ["Si", 0.1661, 0.1665, 0.5593], ["Si", 0.3328, 0.5008, 0.5603], ["Si", 0.4997, 0.8334, 0.56], ["Si", 0.5002, 0.3335, 0.5597], ["Si", 0.6664, 0.6671, 0.56], ["Si", 0.8322, 0.9994, 0.5606], ["Si", 0.6659, 0.1665, 0.5599], ["Si", 0.8322, 0.4988, 0.5606], ["Si", 0.9996, 0.8335, 0.5593], ["Si", 0.9996, 0.3336, 0.56], ["C", 0.1667, 0.5, 0.5456], ["C", 0.3333, 0.8333, 0.5456], ["C", 0.1667, 1.0, 0.5456], ["C", 0.3333, 0.3333, 0.5456], ["C", 0.5, 0.6667, 0.5456], ["C", 0.5, 0.1667, 0.5456], ["C", 0.6667, 0.5, 0.5456], ["C", 0.8333, 0.8333, 0.5456], ["C", 0.6667, 1.0, 0.5456], ["C", 0.8333, 0.3333, 0.5456], ["C", 0.0, 0.6667, 0.5456], ["C", 0.0, 0.1667, 0.5456], ["Si", 0.1667, 0.5, 0.503], ["Si", 0.3333, 0.8333, 0.503], ["Si", 0.1667, 1.0, 0.503], ["Si", 0.3333, 0.3333, 0.503], ["Si", 0.5, 0.6667, 0.503], ["Si", 0.5, 0.1667, 0.503], ["Si", 0.6667, 0.5, 0.503], ["Si", 0.8333, 0.8333, 0.503], ["Si", 0.6667, 1.0, 0.503], ["Si", 0.8333, 0.3333, 0.503], ["Si", 0.0, 0.6667, 0.503], ["Si", 0.0, 0.1667, 0.503], ["C", 0.1667, 0.6667, 0.4888], ["C", 0.3333, 0.0, 0.4888], ["C", 0.1667, 0.1667, 0.4888], ["C", 0.3333, 0.5, 0.4888], ["C", 0.5, 0.8333, 0.4888], ["C", 0.5, 0.3333, 0.4888], ["C", 0.6667, 0.6667, 0.4888], ["C", 0.8333, 0.0, 0.4888], ["C", 0.6667, 0.1667, 0.4888], ["C", 0.8333, 0.5, 0.4888], ["C", 0.0, 0.8333, 0.4888], ["C", 0.0, 0.3333, 0.4888], ["Si", 0.1667, 0.6667, 0.4464], ["Si", 0.3333, 0.0, 0.4464], ["Si", 0.1667, 0.1667, 0.4464], ["Si", 0.3333, 0.5, 0.4464], ["Si", 0.5, 0.8333, 0.4464], ["Si", 0.5, 0.3333, 0.4464], ["Si", 0.6667, 0.6667, 0.4464], ["Si", 0.8333, 0.0, 0.4464], ["Si", 0.6667, 0.1667, 0.4464], ["Si", 0.8333, 0.5, 0.4464], ["Si", 0.0, 0.8333, 0.4464], ["Si", 0.0, 0.3333, 0.4464], ["C", 1.0, 0.5, 0.4323], ["C", 0.1667, 0.8333, 0.4323], ["C", 0.0, 0.0, 0.4323], ["C", 0.1667, 0.3333, 0.4323], ["C", 0.3333, 0.6667, 0.4323], ["C", 0.3333, 0.1667, 0.4323], ["C", 0.5, 0.5, 0.4323], ["C", 0.6667, 0.8333, 0.4323], ["C", 0.5, 1.0, 0.4323], ["C", 0.6667, 0.3333, 0.4323], ["C", 0.8333, 0.6667, 0.4323], ["C", 0.8333, 0.1667, 0.4323], ["Si", 1.0, 0.5, 0.3898], ["Si", 0.1667, 0.8333, 0.3898], ["Si", 0.0, 0.0, 0.3898], ["Si", 0.1667, 0.3333, 0.3898], ["Si", 0.3333, 0.6667, 0.3898], ["Si", 0.3333, 0.1667, 0.3898], ["Si", 0.5, 0.5, 0.3898], ["Si", 0.6667, 0.8333, 0.3898], ["Si", 0.5, 1.0, 0.3898], ["Si", 0.6667, 0.3333, 0.3898], ["Si", 0.8333, 0.6667, 0.3898], ["Si", 0.8333, 0.1667, 0.3898], ["C", 0.1667, 0.6667, 0.3756], ["C", 0.3333, 0.0, 0.3756], ["C", 0.1667, 0.1667, 0.3756], ["C", 0.3333, 0.5, 0.3756], ["C", 0.5, 0.8333, 0.3756], ["C", 0.5, 0.3333, 0.3756], ["C", 0.6667, 0.6667, 0.3756], ["C", 0.8333, 0.0, 0.3756], ["C", 0.6667, 0.1667, 0.3756], ["C", 0.8333, 0.5, 0.3756], ["C", 0.0, 0.8333, 0.3756], ["C", 0.0, 0.3333, 0.3756], ["H", 0.1667, 0.6667, 0.3515], ["H", 0.3333, 0.0, 0.3515], ["H", 0.1667, 0.1667, 0.3515], ["H", 0.3333, 0.5, 0.3515], ["H", 0.5, 0.8333, 0.3515], ["H", 0.5, 0.3333, 0.3515], ["H", 0.6667, 0.6667, 0.3515], ["H", 0.8333, 0.0, 0.3515], ["H", 0.6667, 0.1667, 0.3515], ["H", 0.8333, 0.5, 0.3515], ["H", 0.0, 0.8333, 0.3515], ["H", 0.0, 0.3333, 0.3515], ["Si", 0.0055, 0.5081, 0.9988], ["Si", 0.173, 0.8414, 0.9985], ["Si", 0.0037, 0.0024, 0.0008], ["Si", 0.1711, 0.337, 0.9984], ["Si", 0.3378, 0.6748, 0.9999], ["Si", 0.3364, 0.1721, 0.9989], ["Si", 0.5005, 0.5017, 0.9995], ["Si", 0.6685, 0.8386, 0.0024], ["Si", 0.5073, 0.0048, 0.0012], ["Si", 0.6719, 0.3404, 0.0], ["Si", 0.8357, 0.6752, 0.9985], ["Si", 0.8428, 0.174, 0.001], ["C", 0.1701, 0.6739, 0.0134], ["C", 0.339, 0.0065, 0.0132], ["C", 0.1697, 0.1706, 0.0137], ["C", 0.3339, 0.504, 0.0132], ["C", 0.5026, 0.8376, 0.0156], ["C", 0.5017, 0.3354, 0.0139], ["C", 0.6674, 0.6692, 0.0139], ["C", 0.8389, 0.005, 0.015], ["C", 0.6736, 0.1722, 0.014], ["C", 0.8386, 0.5081, 0.0131], ["C", 0.005, 0.8374, 0.0138], ["C", 0.007, 0.3408, 0.0134], ["Si", 0.1669, 0.6681, 0.0561], ["Si", 0.3341, 0.0012, 0.0562], ["Si", 0.1674, 0.1676, 0.0564], ["Si", 0.333, 0.5005, 0.0561], ["Si", 0.5, 0.8336, 0.0573], ["Si", 0.4999, 0.3333, 0.0563], ["Si", 0.6666, 0.6665, 0.0564], ["Si", 0.8346, 0.0009, 0.0571], ["Si", 0.6678, 0.1676, 0.0566], ["Si", 0.8345, 0.502, 0.056], ["Si", 0.0009, 0.8336, 0.0563], ["Si", 0.0017, 0.3349, 0.0563], ["C", 0.1667, 0.5, 0.0707], ["C", 0.3333, 0.8333, 0.0707], ["C", 0.1667, 1.0, 0.0707], ["C", 0.3333, 0.3333, 0.0707], ["C", 0.5, 0.6667, 0.0707], ["C", 0.5, 0.1667, 0.0707], ["C", 0.6667, 0.5, 0.0707], ["C", 0.8333, 0.8333, 0.0707], ["C", 0.6667, 1.0, 0.0707], ["C", 0.8333, 0.3333, 0.0707], ["C", 0.0, 0.6667, 0.0707], ["C", 0.0, 0.1667, 0.0707], ["Si", 0.1667, 0.5, 0.1132], ["Si", 0.3333, 0.8333, 0.1132], ["Si", 0.1667, 1.0, 0.1132], ["Si", 0.3333, 0.3333, 0.1132], ["Si", 0.5, 0.6667, 0.1132], ["Si", 0.5, 0.1667, 0.1132], ["Si", 0.6667, 0.5, 0.1132], ["Si", 0.8333, 0.8333, 0.1132], ["Si", 0.6667, 1.0, 0.1132], ["Si", 0.8333, 0.3333, 0.1132], ["Si", 0.0, 0.6667, 0.1132], ["Si", 0.0, 0.1667, 0.1132], ["C", 0.1667, 0.6667, 0.1274], ["C", 0.3333, 0.0, 0.1274], ["C", 0.1667, 0.1667, 0.1274], ["C", 0.3333, 0.5, 0.1274], ["C", 0.5, 0.8333, 0.1274], ["C", 0.5, 0.3333, 0.1274], ["C", 0.6667, 0.6667, 0.1274], ["C", 0.8333, 0.0, 0.1274], ["C", 0.6667, 0.1667, 0.1274], ["C", 0.8333, 0.5, 0.1274], ["C", 0.0, 0.8333, 0.1274], ["C", 0.0, 0.3333, 0.1274], ["Si", 0.1667, 0.6667, 0.1699], ["Si", 0.3333, 0.0, 0.1699], ["Si", 0.1667, 0.1667, 0.1699], ["Si", 0.3333, 0.5, 0.1699], ["Si", 0.5, 0.8333, 0.1699], ["Si", 0.5, 0.3333, 0.1699], ["Si", 0.6667, 0.6667, 0.1699], ["Si", 0.8333, 0.0, 0.1699], ["Si", 0.6667, 0.1667, 0.1699], ["Si", 0.8333, 0.5, 0.1699], ["Si", 0.0, 0.8333, 0.1699], ["Si", 0.0, 0.3333, 0.1699], ["C", 1.0, 0.5, 0.1839], ["C", 0.1667, 0.8333, 0.1839], ["C", 0.0, 0.0, 0.1839], ["C", 0.1667, 0.3333, 0.1839], ["C", 0.3333, 0.6667, 0.1839], ["C", 0.3333, 0.1667, 0.1839], ["C", 0.5, 0.5, 0.1839], ["C", 0.6667, 0.8333, 0.1839], ["C", 0.5, 1.0, 0.1839], ["C", 0.6667, 0.3333, 0.1839], ["C", 0.8333, 0.6667, 0.1839], ["C", 0.8333, 0.1667, 0.1839], ["Si", 1.0, 0.5, 0.2265], ["Si", 0.1667, 0.8333, 0.2265], ["Si", 0.0, 0.0, 0.2265], ["Si", 0.1667, 0.3333, 0.2265], ["Si", 0.3333, 0.6667, 0.2265], ["Si", 0.3333, 0.1667, 0.2265], ["Si", 0.5, 0.5, 0.2265], ["Si", 0.6667, 0.8333, 0.2265], ["Si", 0.5, 1.0, 0.2265], ["Si", 0.6667, 0.3333, 0.2265], ["Si", 0.8333, 0.6667, 0.2265], ["Si", 0.8333, 0.1667, 0.2265], ["C", 0.1667, 0.6667, 0.2407], ["C", 0.3333, 0.0, 0.2407], ["C", 0.1667, 0.1667, 0.2407], ["C", 0.3333, 0.5, 0.2407], ["C", 0.5, 0.8333, 0.2407], ["C", 0.5, 0.3333, 0.2407], ["C", 0.6667, 0.6667, 0.2407], ["C", 0.8333, 0.0, 0.2407], ["C", 0.6667, 0.1667, 0.2407], ["C", 0.8333, 0.5, 0.2407], ["C", 0.0, 0.8333, 0.2407], ["C", 0.0, 0.3333, 0.2407], ["H", 0.1667, 0.6667, 0.2647], ["H", 0.3333, 0.0, 0.2647], ["H", 0.1667, 0.1667, 0.2647], ["H", 0.3333, 0.5, 0.2647], ["H", 0.5, 0.8333, 0.2647], ["H", 0.5, 0.3333, 0.2647], ["H", 0.6667, 0.6667, 0.2647], ["H", 0.8333, 0.0, 0.2647], ["H", 0.6667, 0.1667, 0.2647], ["H", 0.8333, 0.5, 0.2647], ["H", 0.0, 0.8333, 0.2647], ["H", 0.0, 0.3333, 0.2647], ["O", 0.0153, 0.5043, 0.6539], ["O", 0.2515, 0.8233, 0.8571], ["Al", 0.6529, 0.3274, 0.9269], ["Al", 0.1762, 0.1708, 0.6698], ["B", 0.2029, 0.1283, 0.8266], ["O", 0.326, 0.6953, 0.6545], ["O", 0.5709, 0.2991, 0.8098], ["O", 0.8131, 0.531, 0.809], ["Al", 0.7171, 0.1469, 0.8402], ["O", 0.5996, 0.9692, 0.7521], ["O", 0.6953, 0.7225, 0.9105], ["O", 0.16, 0.8612, 0.7486], ["Al", 0.6931, 0.0368, 0.9428], ["O", 0.2558, 0.6828, 0.9109], ["Al", 0.8213, 0.7008, 0.7312], ["O", 0.3153, 0.1707, 0.9608], ["O", 0.9852, 0.8129, 0.709], ["O", 0.1343, 0.1416, 0.9152], ["B", 0.7025, 0.7628, 0.7706], ["O", 0.7556, 0.4963, 0.9047], ["O", 0.4985, 0.3388, 0.9153], ["O", 0.099, 0.8953, 0.9058], ["O", 0.3762, 0.967, 0.9106], ["O", 0.8952, 0.391, 0.7085], ["O", 0.4644, 0.3757, 0.7674], ["Al", 0.5802, 0.6416, 0.8378], ["O", 0.9436, 0.6286, 0.7423], ["Al", 0.3964, 0.845, 0.9391], ["O", 0.6747, 0.1766, 0.9187], ["O", 0.4078, 0.5623, 0.6994], ["O", 0.8336, 0.7028, 0.9625], ["Al", 0.9282, 0.4598, 0.8131], ["O", 0.6783, 0.3469, 0.9644], ["O", 0.006, 0.9986, 0.9627], ["O", 0.6927, 0.3836, 0.7527], ["O", 0.8464, 0.121, 0.7078], ["O", 0.889, 0.3361, 0.8448], ["O", 0.4594, 0.1163, 0.7544], ["Al", 0.7811, 0.0182, 0.7409], ["Al", 0.0627, 0.5233, 0.691], ["O", 0.505, 0.5016, 0.6521], ["Al", 0.0065, 0.1824, 0.9365], ["O", 0.3275, 0.167, 0.6524], ["O", 0.1735, 0.1082, 0.796], ["Al", 0.3588, 0.3525, 0.9383], ["O", 0.833, 0.0071, 0.9236], ["B", 0.2971, 0.5041, 0.7207], ["O", 0.1702, 0.3756, 0.7999], ["Al", 0.8879, 0.9688, 0.8358], ["O", 0.4698, 0.3098, 0.7018], ["Al", 0.8715, 0.4391, 0.7453], ["B", 0.8806, 0.5651, 0.8883], ["O", 0.1427, 0.7052, 0.7047], ["Al", 0.2232, 0.7924, 0.8195], ["O", 0.5789, 0.4917, 0.8587], ["Al", 0.0349, 0.2302, 0.7189], ["O", 0.1071, 0.5906, 0.8177], ["O", 0.3219, 0.9707, 0.8017], ["Al", 0.3435, 0.4261, 0.7813], ["Al", 0.0508, 0.0114, 0.8859], ["O", 0.9159, 0.3654, 0.7794], ["O", 0.6722, 0.015, 0.8679], ["Al", 0.4769, 0.1651, 0.6763], ["O", 0.8277, 0.1862, 0.6528], ["Al", 0.5112, 0.2866, 0.7382], ["Al", 0.0932, 0.5207, 0.9286], ["Al", 0.0297, 0.4118, 0.874], ["O", 0.4653, 0.9997, 0.6524], ["Al", 0.5869, 0.5284, 0.9006], ["O", 0.3417, 0.6955, 0.9637], ["O", 0.6318, 0.8116, 0.6552], ["Al", 0.5311, 0.8849, 0.7892], ["Al", 0.6887, 0.8758, 0.8908], ["O", 0.8759, 0.1099, 0.8179], ["Al", 0.4886, 0.1233, 0.7937], ["O", 0.3962, 0.4976, 0.9088], ["O", 0.4461, 0.8414, 0.7025], ["O", 0.1488, 0.173, 0.7074], ["O", 0.0257, 0.9997, 0.6539], ["O", 0.0152, 0.5121, 0.9622], ["Al", 0.8954, 0.6987, 0.8281], ["O", 0.1901, 0.8685, 0.9613], ["O", 0.3636, 0.75, 0.8058], ["Al", 0.5528, 0.0541, 0.8914], ["O", 0.162, 0.3109, 0.6527], ["O", 0.4832, 0.4833, 0.9637], ["Al", 0.7785, 0.2227, 0.6869], ["O", 0.6781, 0.8597, 0.9658], ["O", 0.6035, 0.0593, 0.8078], ["O", 0.7146, 0.6413, 0.7707], ["O", 0.4276, 0.5392, 0.8137], ["O", 0.0428, 0.3449, 0.9106], ["O", 0.5798, 0.1894, 0.8618], ["Al", 0.2598, 0.5566, 0.82], ["Al", 0.2176, 0.8308, 0.8932], ["Al", 0.4824, 0.0038, 0.7242], ["O", 0.0569, 0.8105, 0.8092], ["O", 0.8496, 0.6887, 0.6526], ["O", 0.5245, 0.7191, 0.8665], ["O", 0.612, 0.1613, 0.704], ["Al", 0.6503, 0.4561, 0.7845], ["O", 0.6369, 0.3018, 0.6544], ["Al", 0.5311, 0.4881, 0.6894], ["O", 0.0822, 0.044, 0.8453], ["Al", 0.4786, 0.732, 0.6781], ["B", 0.0738, 0.7593, 0.7269], ["O", 0.8693, 0.9421, 0.8743], ["Al", 0.1667, 0.947, 0.7816], ["Al", 0.3573, 0.6107, 0.8875], ["O", 0.149, 0.4334, 0.7112], ["O", 0.992, 0.5354, 0.8956], ["O", 0.9077, 0.6539, 0.8649], ["O", 0.5585, 0.8929, 0.916], ["Al", 0.1657, 0.0079, 0.9419], ["O", 0.5217, 0.9962, 0.9642], ["O", 0.215, 0.5065, 0.8603], ["Al", 0.3078, 0.8539, 0.678], ["O", 0.6807, 0.6028, 0.7086], ["O", 0.7783, 0.7719, 0.8293], ["O", 0.1583, 0.8365, 0.6528], ["Al", 0.9978, 0.8291, 0.6697], ["O", 0.1697, 0.3216, 0.9602], ["Al", 0.9885, 0.2452, 0.7903], ["Al", 0.7947, 0.8238, 0.9432], ["O", 0.8557, 0.173, 0.9637], ["O", 0.6289, 0.795, 0.7906], ["O", 0.3266, 0.2182, 0.8407], ["O", 0.9592, 0.1567, 0.7562], ["O", 0.3226, 0.5101, 0.75], ["O", 0.7853, 0.8534, 0.7469], ["Al", 0.5127, 0.3031, 0.8476], ["O", 0.3449, 0.0098, 0.6997]]}, "structure_after_r2scan": {"lattice_angstrom": [[9.228, 5.328, 0.0], [-9.228, 5.328, 0.0], [0.0, 0.0, 44.471]], "sites_fractional": [["Si", 0.9984, 0.4968, 0.6174], ["Si", 0.1633, 0.8317, 0.6146], ["Si", 0.9986, 0.9969, 0.6155], ["Si", 0.1625, 0.3294, 0.6165], ["Si", 0.3281, 0.668, 0.6165], ["Si", 0.3308, 0.1649, 0.6144], ["Si", 0.4986, 0.4977, 0.6162], ["Si", 0.658, 0.8266, 0.6185], ["Si", 0.4938, 0.9977, 0.6158], ["Si", 0.659, 0.3252, 0.618], ["Si", 0.8299, 0.6641, 0.6163], ["Si", 0.8293, 0.1672, 0.617], ["C", 0.1625, 0.6648, 0.6021], ["C", 0.3289, 0.998, 0.6011], ["C", 0.1635, 0.1639, 0.6015], ["C", 0.3302, 0.5001, 0.6035], ["C", 0.4963, 0.8318, 0.6025], ["C", 0.4973, 0.3312, 0.6019], ["C", 0.6642, 0.6652, 0.6024], ["C", 0.8292, 0.9965, 0.6047], ["C", 0.6622, 0.1628, 0.6021], ["C", 0.8289, 0.4949, 0.6041], ["C", 0.9971, 0.831, 0.6014], ["C", 0.9978, 0.3315, 0.6023], ["Si", 0.166, 0.6661, 0.5596], ["Si", 0.3326, 0.9997, 0.5591], ["Si", 0.166, 0.1661, 0.5593], ["Si", 0.3327, 0.5004, 0.5602], ["Si", 0.4997, 0.8331, 0.5599], ["Si", 0.5001, 0.333, 0.5596], ["Si", 0.6663, 0.6667, 0.56], ["Si", 0.8322, 0.999, 0.5606], ["Si", 0.6658, 0.1661, 0.5599], ["Si", 0.8321, 0.4983, 0.5606], ["Si", 0.9996, 0.8331, 0.5593], ["Si", 0.9996, 0.3331, 0.56], ["C", 0.1667, 0.5, 0.5456], ["C", 0.3333, 0.8333, 0.5456], ["C", 0.1667, 1.0, 0.5456], ["C", 0.3333, 0.3333, 0.5456], ["C", 0.5, 0.6667, 0.5456], ["C", 0.5, 0.1667, 0.5456], ["C", 0.6667, 0.5, 0.5456], ["C", 0.8333, 0.8333, 0.5456], ["C", 0.6667, 1.0, 0.5456], ["C", 0.8333, 0.3333, 0.5456], ["C", 0.0, 0.6667, 0.5456], ["C", 0.0, 0.1667, 0.5456], ["Si", 0.1667, 0.5, 0.503], ["Si", 0.3333, 0.8333, 0.503], ["Si", 0.1667, 1.0, 0.503], ["Si", 0.3333, 0.3333, 0.503], ["Si", 0.5, 0.6667, 0.503], ["Si", 0.5, 0.1667, 0.503], ["Si", 0.6667, 0.5, 0.503], ["Si", 0.8333, 0.8333, 0.503], ["Si", 0.6667, 1.0, 0.503], ["Si", 0.8333, 0.3333, 0.503], ["Si", 0.0, 0.6667, 0.503], ["Si", 0.0, 0.1667, 0.503], ["C", 0.1667, 0.6667, 0.4888], ["C", 0.3333, 0.0, 0.4888], ["C", 0.1667, 0.1667, 0.4888], ["C", 0.3333, 0.5, 0.4888], ["C", 0.5, 0.8333, 0.4888], ["C", 0.5, 0.3333, 0.4888], ["C", 0.6667, 0.6667, 0.4888], ["C", 0.8333, 0.0, 0.4888], ["C", 0.6667, 0.1667, 0.4888], ["C", 0.8333, 0.5, 0.4888], ["C", 0.0, 0.8333, 0.4888], ["C", 0.0, 0.3333, 0.4888], ["Si", 0.1667, 0.6667, 0.4464], ["Si", 0.3333, 0.0, 0.4464], ["Si", 0.1667, 0.1667, 0.4464], ["Si", 0.3333, 0.5, 0.4464], ["Si", 0.5, 0.8333, 0.4464], ["Si", 0.5, 0.3333, 0.4464], ["Si", 0.6667, 0.6667, 0.4464], ["Si", 0.8333, 0.0, 0.4464], ["Si", 0.6667, 0.1667, 0.4464], ["Si", 0.8333, 0.5, 0.4464], ["Si", 0.0, 0.8333, 0.4464], ["Si", 0.0, 0.3333, 0.4464], ["C", 1.0, 0.5, 0.4323], ["C", 0.1667, 0.8333, 0.4323], ["C", 0.0, 0.0, 0.4323], ["C", 0.1667, 0.3333, 0.4323], ["C", 0.3333, 0.6667, 0.4323], ["C", 0.3333, 0.1667, 0.4323], ["C", 0.5, 0.5, 0.4323], ["C", 0.6667, 0.8333, 0.4323], ["C", 0.5, 1.0, 0.4323], ["C", 0.6667, 0.3333, 0.4323], ["C", 0.8333, 0.6667, 0.4323], ["C", 0.8333, 0.1667, 0.4323], ["Si", 1.0, 0.5, 0.3898], ["Si", 0.1667, 0.8333, 0.3898], ["Si", 0.0, 0.0, 0.3898], ["Si", 0.1667, 0.3333, 0.3898], ["Si", 0.3333, 0.6667, 0.3898], ["Si", 0.3333, 0.1667, 0.3898], ["Si", 0.5, 0.5, 0.3898], ["Si", 0.6667, 0.8333, 0.3898], ["Si", 0.5, 1.0, 0.3898], ["Si", 0.6667, 0.3333, 0.3898], ["Si", 0.8333, 0.6667, 0.3898], ["Si", 0.8333, 0.1667, 0.3898], ["C", 0.1667, 0.6667, 0.3756], ["C", 0.3333, 0.0, 0.3756], ["C", 0.1667, 0.1667, 0.3756], ["C", 0.3333, 0.5, 0.3756], ["C", 0.5, 0.8333, 0.3756], ["C", 0.5, 0.3333, 0.3756], ["C", 0.6667, 0.6667, 0.3756], ["C", 0.8333, 0.0, 0.3756], ["C", 0.6667, 0.1667, 0.3756], ["C", 0.8333, 0.5, 0.3756], ["C", 0.0, 0.8333, 0.3756], ["C", 0.0, 0.3333, 0.3756], ["H", 0.1667, 0.6667, 0.3515], ["H", 0.3333, 0.0, 0.3515], ["H", 0.1667, 0.1667, 0.3515], ["H", 0.3333, 0.5, 0.3515], ["H", 0.5, 0.8333, 0.3515], ["H", 0.5, 0.3333, 0.3515], ["H", 0.6667, 0.6667, 0.3515], ["H", 0.8333, 0.0, 0.3515], ["H", 0.6667, 0.1667, 0.3515], ["H", 0.8333, 0.5, 0.3515], ["H", 0.0, 0.8333, 0.3515], ["H", 0.0, 0.3333, 0.3515], ["Si", 0.0045, 0.5048, 0.9986], ["Si", 0.1718, 0.8384, 0.9987], ["Si", 0.0029, 0.0005, 0.0012], ["Si", 0.1703, 0.3341, 0.9985], ["Si", 0.3366, 0.6716, 1.0], ["Si", 0.3354, 0.1692, 0.9992], ["Si", 0.5001, 0.4994, 0.9995], ["Si", 0.6675, 0.8357, 0.0026], ["Si", 0.5063, 0.0016, 0.0011], ["Si", 0.6708, 0.3371, 0.9999], ["Si", 0.835, 0.6724, 0.9987], ["Si", 0.8412, 0.1709, 0.0009], ["C", 0.1689, 0.6708, 0.0134], ["C", 0.3385, 0.0041, 0.0132], ["C", 0.1693, 0.1686, 0.0138], ["C", 0.3337, 0.5017, 0.0131], ["C", 0.5017, 0.835, 0.0156], ["C", 0.5016, 0.3334, 0.0138], ["C", 0.6666, 0.6669, 0.014], ["C", 0.8378, 0.0026, 0.015], ["C", 0.6724, 0.1695, 0.0138], ["C", 0.8376, 0.5053, 0.0129], ["C", 0.0042, 0.8354, 0.0138], ["C", 0.0058, 0.3378, 0.0131], ["Si", 0.1665, 0.6675, 0.0561], ["Si", 0.3342, 0.0008, 0.0563], ["Si", 0.1672, 0.1672, 0.0565], ["Si", 0.3328, 0.5, 0.0561], ["Si", 0.4998, 0.8331, 0.0573], ["Si", 0.4999, 0.3329, 0.0563], ["Si", 0.6662, 0.6659, 0.0565], ["Si", 0.8344, 0.0005, 0.0571], ["Si", 0.6676, 0.167, 0.0565], ["Si", 0.8344, 0.5015, 0.0559], ["Si", 0.0008, 0.8332, 0.0564], ["Si", 0.0015, 0.3344, 0.0562], ["C", 0.1667, 0.5, 0.0707], ["C", 0.3333, 0.8333, 0.0707], ["C", 0.1667, 1.0, 0.0707], ["C", 0.3333, 0.3333, 0.0707], ["C", 0.5, 0.6667, 0.0707], ["C", 0.5, 0.1667, 0.0707], ["C", 0.6667, 0.5, 0.0707], ["C", 0.8333, 0.8333, 0.0707], ["C", 0.6667, 1.0, 0.0707], ["C", 0.8333, 0.3333, 0.0707], ["C", 0.0, 0.6667, 0.0707], ["C", 0.0, 0.1667, 0.0707], ["Si", 0.1667, 0.5, 0.1132], ["Si", 0.3333, 0.8333, 0.1132], ["Si", 0.1667, 1.0, 0.1132], ["Si", 0.3333, 0.3333, 0.1132], ["Si", 0.5, 0.6667, 0.1132], ["Si", 0.5, 0.1667, 0.1132], ["Si", 0.6667, 0.5, 0.1132], ["Si", 0.8333, 0.8333, 0.1132], ["Si", 0.6667, 1.0, 0.1132], ["Si", 0.8333, 0.3333, 0.1132], ["Si", 0.0, 0.6667, 0.1132], ["Si", 0.0, 0.1667, 0.1132], ["C", 0.1667, 0.6667, 0.1274], ["C", 0.3333, 0.0, 0.1274], ["C", 0.1667, 0.1667, 0.1274], ["C", 0.3333, 0.5, 0.1274], ["C", 0.5, 0.8333, 0.1274], ["C", 0.5, 0.3333, 0.1274], ["C", 0.6667, 0.6667, 0.1274], ["C", 0.8333, 0.0, 0.1274], ["C", 0.6667, 0.1667, 0.1274], ["C", 0.8333, 0.5, 0.1274], ["C", 0.0, 0.8333, 0.1274], ["C", 0.0, 0.3333, 0.1274], ["Si", 0.1667, 0.6667, 0.1699], ["Si", 0.3333, 0.0, 0.1699], ["Si", 0.1667, 0.1667, 0.1699], ["Si", 0.3333, 0.5, 0.1699], ["Si", 0.5, 0.8333, 0.1699], ["Si", 0.5, 0.3333, 0.1699], ["Si", 0.6667, 0.6667, 0.1699], ["Si", 0.8333, 0.0, 0.1699], ["Si", 0.6667, 0.1667, 0.1699], ["Si", 0.8333, 0.5, 0.1699], ["Si", 0.0, 0.8333, 0.1699], ["Si", 0.0, 0.3333, 0.1699], ["C", 1.0, 0.5, 0.1839], ["C", 0.1667, 0.8333, 0.1839], ["C", 0.0, 0.0, 0.1839], ["C", 0.1667, 0.3333, 0.1839], ["C", 0.3333, 0.6667, 0.1839], ["C", 0.3333, 0.1667, 0.1839], ["C", 0.5, 0.5, 0.1839], ["C", 0.6667, 0.8333, 0.1839], ["C", 0.5, 1.0, 0.1839], ["C", 0.6667, 0.3333, 0.1839], ["C", 0.8333, 0.6667, 0.1839], ["C", 0.8333, 0.1667, 0.1839], ["Si", 1.0, 0.5, 0.2265], ["Si", 0.1667, 0.8333, 0.2265], ["Si", 0.0, 0.0, 0.2265], ["Si", 0.1667, 0.3333, 0.2265], ["Si", 0.3333, 0.6667, 0.2265], ["Si", 0.3333, 0.1667, 0.2265], ["Si", 0.5, 0.5, 0.2265], ["Si", 0.6667, 0.8333, 0.2265], ["Si", 0.5, 1.0, 0.2265], ["Si", 0.6667, 0.3333, 0.2265], ["Si", 0.8333, 0.6667, 0.2265], ["Si", 0.8333, 0.1667, 0.2265], ["C", 0.1667, 0.6667, 0.2407], ["C", 0.3333, 0.0, 0.2407], ["C", 0.1667, 0.1667, 0.2407], ["C", 0.3333, 0.5, 0.2407], ["C", 0.5, 0.8333, 0.2407], ["C", 0.5, 0.3333, 0.2407], ["C", 0.6667, 0.6667, 0.2407], ["C", 0.8333, 0.0, 0.2407], ["C", 0.6667, 0.1667, 0.2407], ["C", 0.8333, 0.5, 0.2407], ["C", 0.0, 0.8333, 0.2407], ["C", 0.0, 0.3333, 0.2407], ["H", 0.1667, 0.6667, 0.2647], ["H", 0.3333, 0.0, 0.2647], ["H", 0.1667, 0.1667, 0.2647], ["H", 0.3333, 0.5, 0.2647], ["H", 0.5, 0.8333, 0.2647], ["H", 0.5, 0.3333, 0.2647], ["H", 0.6667, 0.6667, 0.2647], ["H", 0.8333, 0.0, 0.2647], ["H", 0.6667, 0.1667, 0.2647], ["H", 0.8333, 0.5, 0.2647], ["H", 0.0, 0.8333, 0.2647], ["H", 0.0, 0.3333, 0.2647], ["O", 0.014, 0.4996, 0.6537], ["O", 0.2492, 0.8096, 0.857], ["Al", 0.6497, 0.3152, 0.9269], ["Al", 0.1742, 0.1655, 0.6692], ["B", 0.2006, 0.1124, 0.8272], ["O", 0.3257, 0.6905, 0.6544], ["O", 0.5666, 0.2843, 0.8099], ["O", 0.8104, 0.5154, 0.8089], ["Al", 0.7133, 0.132, 0.84], ["O", 0.5977, 0.9556, 0.7517], ["O", 0.6883, 0.7084, 0.9108], ["O", 0.1567, 0.8485, 0.7485], ["Al", 0.6914, 0.0268, 0.943], ["O", 0.2508, 0.6683, 0.9107], ["Al", 0.821, 0.688, 0.7307], ["O", 0.3136, 0.1657, 0.9609], ["O", 0.9841, 0.8006, 0.7085], ["O", 0.1299, 0.128, 0.9149], ["B", 0.6993, 0.747, 0.7704], ["O", 0.7519, 0.4837, 0.9045], ["O", 0.4957, 0.3281, 0.9158], ["O", 0.0974, 0.8827, 0.906], ["O", 0.3741, 0.9543, 0.9103], ["O", 0.8961, 0.3792, 0.7085], ["O", 0.4624, 0.3598, 0.7671], ["Al", 0.5762, 0.6263, 0.8379], ["O", 0.9419, 0.6159, 0.7419], ["Al", 0.3961, 0.837, 0.9393], ["O", 0.6723, 0.1653, 0.9183], ["O", 0.4078, 0.5552, 0.6997], ["O", 0.8332, 0.6989, 0.9627], ["Al", 0.9258, 0.4446, 0.8128], ["O", 0.6756, 0.3387, 0.9642], ["O", 0.0065, 0.9985, 0.9629], ["O", 0.6922, 0.3693, 0.7527], ["O", 0.8429, 0.1082, 0.7077], ["O", 0.886, 0.3195, 0.8444], ["O", 0.4584, 0.1036, 0.7543], ["Al", 0.7785, 0.0034, 0.7406], ["Al", 0.0626, 0.5136, 0.6904], ["O", 0.5037, 0.498, 0.6522], ["Al", 0.0053, 0.1695, 0.9373], ["O", 0.326, 0.1619, 0.6523], ["O", 0.1734, 0.0936, 0.7965], ["Al", 0.3583, 0.3463, 0.9392], ["O", 0.8291, 0.9943, 0.9234], ["B", 0.2959, 0.4933, 0.7206], ["O", 0.1684, 0.3603, 0.7996], ["Al", 0.8846, 0.9528, 0.8356], ["O", 0.4668, 0.2997, 0.7017], ["Al", 0.8713, 0.4266, 0.7451], ["B", 0.8765, 0.5507, 0.888], ["O", 0.143, 0.6944, 0.7048], ["Al", 0.2206, 0.777, 0.8195], ["O", 0.5751, 0.477, 0.8588], ["Al", 0.0316, 0.2187, 0.7188], ["O", 0.1042, 0.5755, 0.8177], ["O", 0.3198, 0.9539, 0.8011], ["Al", 0.3423, 0.4113, 0.781], ["Al", 0.0456, 0.9953, 0.8861], ["O", 0.9155, 0.3519, 0.779], ["O", 0.6687, 0.0006, 0.8677], ["Al", 0.4746, 0.157, 0.6757], ["O", 0.8274, 0.1809, 0.6529], ["Al", 0.512, 0.2733, 0.7376], ["Al", 0.0873, 0.5061, 0.9285], ["Al", 0.0258, 0.3957, 0.8738], ["O", 0.4649, 0.9951, 0.6523], ["Al", 0.5825, 0.5152, 0.9006], ["O", 0.3401, 0.6892, 0.9637], ["O", 0.6312, 0.8082, 0.6551], ["Al", 0.5276, 0.87, 0.7889], ["Al", 0.6849, 0.8627, 0.8908], ["O", 0.8742, 0.094, 0.8175], ["Al", 0.4853, 0.1088, 0.7936], ["O", 0.3919, 0.4842, 0.9086], ["O", 0.4457, 0.8334, 0.7022], ["O", 0.1459, 0.1632, 0.7069], ["O", 0.0249, 0.9946, 0.6537], ["O", 0.0136, 0.5062, 0.9619], ["Al", 0.8921, 0.6835, 0.8279], ["O", 0.1879, 0.864, 0.9616], ["O", 0.3601, 0.7337, 0.8054], ["Al", 0.5507, 0.0409, 0.8913], ["O", 0.1607, 0.3065, 0.6527], ["O", 0.4836, 0.4809, 0.9636], ["Al", 0.7766, 0.2121, 0.687], ["O", 0.6751, 0.8531, 0.9659], ["O", 0.6003, 0.0444, 0.8077], ["O", 0.7115, 0.6258, 0.7707], ["O", 0.4249, 0.5239, 0.8136], ["O", 0.0388, 0.3307, 0.9105], ["O", 0.5776, 0.1753, 0.8617], ["Al", 0.2569, 0.541, 0.8197], ["Al", 0.2153, 0.8185, 0.8931], ["Al", 0.4808, 0.9932, 0.7238], ["O", 0.0542, 0.7952, 0.809], ["O", 0.8481, 0.6853, 0.6524], ["O", 0.5203, 0.7046, 0.8665], ["O", 0.6103, 0.154, 0.7042], ["Al", 0.6476, 0.4403, 0.7843], ["O", 0.6335, 0.2965, 0.6544], ["Al", 0.5296, 0.4779, 0.689], ["O", 0.0783, 0.0279, 0.8456], ["Al", 0.478, 0.7238, 0.6777], ["B", 0.0729, 0.7476, 0.7264], ["O", 0.8641, 0.9259, 0.8741], ["Al", 0.1643, 0.9326, 0.7816], ["Al", 0.3523, 0.5967, 0.8873], ["O", 0.1484, 0.4232, 0.7108], ["O", 0.9863, 0.5189, 0.8952], ["O", 0.9031, 0.6396, 0.8647], ["O", 0.5565, 0.8825, 0.916], ["Al", 0.1633, 0.0012, 0.9423], ["O", 0.5207, 0.9898, 0.964], ["O", 0.2112, 0.4913, 0.8602], ["Al", 0.3081, 0.8463, 0.6773], ["O", 0.6788, 0.5882, 0.7087], ["O", 0.7745, 0.7563, 0.829], ["O", 0.1581, 0.8317, 0.6528], ["Al", 0.9975, 0.8236, 0.6692], ["O", 0.1692, 0.3161, 0.9602], ["Al", 0.9868, 0.2297, 0.7902], ["Al", 0.7867, 0.8116, 0.9432], ["O", 0.8535, 0.1643, 0.9634], ["O", 0.6259, 0.7811, 0.7899], ["O", 0.3237, 0.2001, 0.8417], ["O", 0.9568, 0.1417, 0.756], ["O", 0.3193, 0.4945, 0.7499], ["O", 0.7835, 0.8383, 0.7467], ["Al", 0.51, 0.2884, 0.8479], ["O", 0.3438, 0.0007, 0.6995]]}, "definitions": "The barrier for holes is the channel's valence edge less the insulator's, and that for electrons is the insulator's conduction edge less the channel's. By our own rule, the glass's valence edge passes over one filled level for every 20 anions, which in oxides usually puts it 0.2 to 0.7 eV under the highest, and with nitrogen can put it further. Its conduction edge passes over up to as many empty levels that are spread over fewer than ten atoms.", "run_times": ["r²SCAN and HSE06 on the channel's crystal (8 atoms): 8 s on 16 vCPUs (Intel Xeon).", "melt, quench and vibrations of the glass with PET-MAD, 6 runs (125 atoms): 1,231 to 2,042 s each on 4 vCPUs (AMD EPYC, Intel Xeon).", "r²SCAN relaxation of the glass in the DFT code, 6 runs (125 atoms): 107 to 1,003 s each on 16 vCPUs (AMD EPYC, Intel Xeon).", "levels of the glass in the DFT code, once with HSE06 and twice with dielectric-dependent PBE0, 6 runs (125 atoms): 132 to 288 s each on 16 vCPUs (AMD EPYC, Intel Xeon).", "melt and quench of the insulator on the channel with PET-MAD, 10 runs (300 atoms): 664 to 3,143 s each on 16 vCPUs (AMD EPYC, Intel Xeon).", "r²SCAN relaxation of the stack in the DFT code, 10 runs (396 atoms): 184 to 612 s each on 16 vCPUs (Intel Xeon)."]}